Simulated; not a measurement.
{"formula": "NbSn5", "space_group": "Pmma", "property": "Bader charges", "method": {"name": "r²SCAN, with Bader's analysis of the density", "program": "our DFT code", "known_error": "In our tests on over 100 crystals, our DFT code's and VASP's mean charges of an element differed by 0.01 e in the median, and by about 0.3 e at most, in perchlorates, where our DFT code's match a calculation with all the electrons."}, "notes": ["Sites are numbered by element in the order of the structure's list, and are given only where an element's atoms differ by 0.05 e or more.", "A Bader charge is not an oxidation state: in a salt it's usually smaller, and in an alloy it also counts how the atoms share the space.", "Our own script averages the atoms' charges, and gives any maximum of the density on a bond between two like atoms of a non-metal or metalloid to those atoms.", "Electrons between the atoms, as in an electride, count as an atom's unless the density has a maximum there.", "The values leave out spin–orbit coupling.", "The remaining notes are on the crystal's structure and ground state.", "r²SCAN puts grey tin, the reference for Sn, about 0.1 eV per atom too far below white tin, the metal (against the real difference in Mehl et al., arXiv:2010.07168). So a metal's formation energy can be about 0.1 eV too high for each Sn atom, as our fit to measured intermetallics also finds, with a wide scatter. That changes its energy above the hull only where elemental Sn is a competing phase."], "values": {"mean_charges_e": {"Nb": 0.64, "Sn": -0.13}, "charges_of_unlike_sites_e": {"Sn1": -0.12, "Sn2": 0.02, "Sn3": -0.24, "Sn4": -0.15}, "mean_basin_volumes_Å3": {"Nb": 17.8, "Sn": 26.2}}, "structure": {"cell": {"a": 8.746, "b": 3.948, "c": 8.61}, "sites": [["Nb", "2e", 0.25, 0, 0.2028], ["Sn", "2a", 0, 0, 0], ["Sn", "2e", 0.25, 0, 0.5424], ["Sn", "2f", 0.25, 0.5, 0.9397], ["Sn", "4j", 0.0182, 0.5, 0.3163]], "relaxed_in": "r²SCAN", "starting_structure": "a calculated one from the Alexandria database"}, "ground_state": {"method": "r²SCAN", "program": "our DFT code", "energy_above_hull_meV_per_atom": 146, "magnetic_order": "none"}, "notes_on_the_results": {"notes": ["The remaining notes are on the crystal's structure and ground state.", "Started from a learned potential's guess instead, DFT relaxes the crystal into another form, with space group Pmma and 24.84 Å³ per atom, which is 11 meV per atom lower, and which the energy above the hull doesn't count."]}, "run_times": {"this_property": ["Our DFT code, r²SCAN single point with Bader charges (12 atoms, 288 k-points): 49 s on 4 vCPUs (Intel Xeon)."]}}